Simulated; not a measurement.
{"formula": "Ti2NbN3", "space_group": "Immm", "property": "orbital make-up of the electronic states", "method": {"name": "r²SCAN, with Löwdin's projections of the states", "program": "our DFT code", "known_error": "In our tests on 61 crystals, our DFT code and VASP agreed within 0.05 eV on a centre and 1 point on a share nine times in ten, but another choice of orbitals often changes a share by 10 to 60% of itself, and typically moves a centre by 0.1 eV, or by 0.3 for an early metal's d and 0.7 for a metal's p."}, "notes": ["Our DFT code projects the states on free atoms' orbitals, made orthogonal by Löwdin's method, and our own script averages over energy, so counts and shares are approximate.", "A shell's centre is the mean energy of the middle 80% of its filled states, over all its element's atoms, and its marks are the means around their 10% and 90% points. Its count includes its share of the bonds, so a formally empty shell has one too.", "What a shell has below the lowest energy that is counted, as in the 2s bands of N, O and F, is left out, so its count can be short.", "Energies are from the Fermi level, and states are counted down to −12 eV. A shell may have gaps between its marks, so its centre is a mean and needn't be a level. Weight in a distant band can pull a mark far out, and the centre too.", "Densities of states are of both spins, and are converged to about 5%, except beside narrow peaks and in dips. Those at the Fermi level are averaged over about 0.1 eV, so beside a steep edge they take in its tail.", "The rest of the states lies in shells that aren't named, such as most elements' outer s, or in no orbital, as between the atoms. Most metals' empty p shells aren't projected on, so their neighbours' counts and shares take in part of that weight."], "structure": {"cell": {"a": 3.028, "b": 4.295, "c": 9.146}, "sites": [["Ti", "4i", 0, 0, 0.3352], ["Nb", "2a", 0, 0, 0], ["N", "2d", 0.5, 0, 0.5], ["N", "4j", 0.5, 0, 0.1752]], "relaxed_in": "r²SCAN", "starting_structure": "a calculated one from the Alexandria database"}, "values": {"filled_shells": {"Ti 3d": {"electrons_per_atom": 2.5, "centre_eV": -4.08, "lower_mark_eV": -7.0, "upper_mark_eV": -0.4}, "Nb 4d": {"electrons_per_atom": 3.5, "centre_eV": -4.41, "lower_mark_eV": -7.5, "upper_mark_eV": -0.6}, "N 2p": {"electrons_per_atom": 4.2, "centre_eV": -5.81, "lower_mark_eV": -7.5, "upper_mark_eV": -3.6}}, "states_at_the_fermi_level_per_eV_per_atom": 0.42, "mean_states_per_eV_per_atom_in_ranges_from_the_fermi_level": {"−1.5 to 0 eV": 0.31, "−0.3 to 0 eV": 0.4, "0 to 0.3 eV": 0.43, "0 to 1.5 eV": 0.7}, "shares_at_the_fermi_level_percent": {"Ti 3d": 58, "Nb 4d": 25, "N 2p": 14, "the rest": 3}, "states_at_the_fermi_level_per_eV_per_atom_of_its_element": {"Ti 3d": 0.73, "Nb 4d": 0.62, "N 2p": 0.12}}, "ground_state": {"method": "r²SCAN", "program": "our DFT code", "energy_above_hull_meV_per_atom": 67, "magnetic_order": "none"}, "notes_on_the_results": {"notes": ["Within 1.5 eV of the Fermi level the density of states, per eV and atom and averaged over about 0.1 eV, is highest (1.30) at the upper end of that range. Within 1.5 eV of the Fermi level it is lowest (0.21) at the lower end of that range."]}, "run_times": {"this_property": ["Our DFT code, r²SCAN single point with density of states (6 atoms, 12×12×12 k-mesh, 23×23×23 k-mesh for the density of states): 25 s on 16 vCPUs (Intel Xeon)."]}}